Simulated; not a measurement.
{"material": "C2/m CoGe(001) on Pm-3m PrCd(100)", "family": "joints between two conductors", "design": {"substrate": "PrCd", "film": "CoGe", "fit": 1}, "method": "One abrupt interface between two stoichiometric slabs in vacuum, at 0 K, with the film strained to the substrate. Indices are on the axes of each space group's standard setting. Each crystal was relaxed beforehand in r²SCAN+rVV10 in VASP. The learned potential PET-MAD ranked its faces and endings, and with D3 chose the arrangement, and but for magnetic metals and some other magnets set the film's thinning and inner displacements and each slab's far face, which DFT holds as they are. r²SCAN+rVV10 in our DFT code (PAW, 480 eV, dipole correction) relaxed up to 6 Å on each side of the interface, and the same atoms of each slab alone, for up to three pairs of endings. The values are those of the pair with the highest work of separation less the cost of its two cuts, which is the potential's less what the bare slabs gain in DFT.", "check_against_measurements": {"summary": "The works were compared with published values for 30 pairs. The 6 pairs of solid elements, whose values rest on estimated surface energies, were 0.27 J/m² off (root mean square), but the 24 of a metal on a carbide, nitride or boride, mostly measured as liquid drops and then raised by 28% (the median by which the solid metals' calculated surface energies exceed their liquids' measured surface tensions), were 1.3 J/m² too high on average, and their differences hardly beat predicting none (1.15 against 1.26 J/m²). The work functions of 41 faces, nearly all of elements, were 0.31 eV off, and 0.11 eV too low on average. Works between other compounds, and the distance, are unchecked. About a fifth of the library was added after this comparison: most of its magnets, ordered alloys and semimetals, every crystal of over 24 atoms, and those with Pr, Nd or a noble gas.", "properties": {"work of separation": {"bar": "missed, with an error in a change of 1.18 J/m², against a bar of 0.45 and 1.44 for predicting no change", "least_change_taken_as_resolved": "1.45 J/m²"}, "contact potential": {"bar": "missed, with an error in a change of 0.41 eV, against a bar of 0.30 and 0.82 for predicting no change", "least_change_taken_as_resolved": "0.45 eV"}}}, "warnings": ["The 4f electrons of Pr are held in the core, as for a trivalent atom, by pslibrary's PAW files with an added f projector that was set by agreement with VASP.", "Nothing tests how far the two crystals would react in time, or whether this interface could be grown. Other faces, endings or oxygen contents can give very different values."], "caution": "Some of these results are doubtful; see the notes after them.", "substrate": {"formula": "PrCd", "space_group": "Pm-3m", "lattice_lengths_A": [3.85, 3.85, 3.85], "face": "(100)", "cells_in_the_ending": 1, "outer_planes_before_relaxing": "Pr, Cd at 1.9 Å", "on_the_relaxed_bare_face": "each element's outermost atom lies at a depth of 0.0 Å for Pr and 1.8 Å for Cd", "bare_work_function_eV": 2.9}, "film": {"formula": "CoGe", "space_group": "C2/m", "lattice_lengths_A": [11.555, 3.704, 4.861], "face": "(001)", "cells_in_the_ending": 1, "outer_planes_before_relaxing": "Co, Ge at 0.9 Å, CoGe at 1.5 Å, Co at 2.4 Å", "on_the_relaxed_bare_face": "each element's outermost atom lies at a depth of 0.0 Å for Co and 0.7 Å for Ge", "note": "The lattice lengths are the unstrained crystal's, and the bare levels the strained film's.", "bare_work_function_eV": 4.06}, "fit": "2 cells of CoGe(001) on 3 of PrCd(100), with [010] along [010], in 44.5 Å² and 66 atoms; the film is strained by +3.9% and −0.1% in the plane and −1.1% along its normal", "values": {"work_of_separation_J_per_m2": 3.55, "shortest_distance_across_A": 2.6, "contact_potential_eV": 1.15}, "standard_errors": {}, "definitions": {"work_of_separation_J_per_m2": "The energy to part the interface into two relaxed slabs, with the film still strained.", "shortest_distance_across_A": "The shortest distance between an atom of the substrate and one of the film.", "contact_potential_eV": "The film's work function less the substrate's, on the bare faces that join."}, "search": ["the learned potential PET-MAD, with D3's dispersion, relaxed 48 placings of 6 pairs of endings, and has a work of separation of 3.69 J/m² for this one", "PrCd ends, before relaxing and in one cell of its face, in Pr, Cd at 1.9 Å", "CoGe ends, before relaxing and in one cell of its face, in Co, Ge at 0.9 Å, CoGe at 1.5 Å, Co at 2.4 Å", "the potential has no spin, and was given La in place of Pr"], "other_endings": ["in the same DFT with CoGe ending in Ge, CoGe at 0.6 Å, Co at 1.5 Å, CoGe at 2.5 Å, which ranks 0.81 J/m² behind: contact potential +1.86 eV and work of separation 2.73 J/m², with a bare work function of 4.76 eV for CoGe and Co–Pr nearest across (its joined cell's furthest atom, of Pr, moved 1.21 Å; less sure, for a rearranged joined cell)", "in the same DFT with CoGe ending in CoGe, Ge at 0.7 Å, Co at 1.6 Å, Ge at 2.4 Å, which ranks 1.02 J/m² behind: contact potential +1.43 eV and work of separation 2.72 J/m², with a bare work function of 4.33 eV for CoGe and Co–Pr nearest across (its joined cell's furthest atom, of Pr, moved 0.94 Å)"], "bonding": "shortest distance across 2.60 Å (Co–Pr, the film's atom first); contacts within 1.17 times their covalent radii and 0.7 Å of both atoms' shortest: Co–Pr 20.2 per nm² at 2.60–3.47 Å, Ge–Pr 15.7 per nm² at 2.92–3.17 Å, Co–Cd 2.2 per nm² at 2.99 Å", "structure": {"cell_A": [[3.85, 0.0, 0.0], [0.0, 11.549, 0.0], [0.0, 0.0, 38.4]], "symbols": "Cd Pr Cd Pr Cd Pr Cd Pr Cd Pr Cd Pr Cd Pr Cd Pr Cd Pr Ge Ge Co Co Co Ge Ge Co Ge Ge Co Co Co Ge Ge Co Ge Ge Co Co Co Ge Ge Co Ge Ge Co Co Co Ge Ge Co Ge Ge Co Co Co Ge Ge Co Ge Ge Co Co Co Ge Ge Co", "substrate_atoms": 18, "positions_from_the_learned_potential_A": [[1.93, 1.92, 6.87], [0.0, 11.54, 8.75], [1.93, 1.92, 10.75], [3.83, 11.44, 12.74], [1.99, 1.87, 14.49], [3.71, 0.14, 16.83], [1.93, 5.77, 6.87], [0.0, 3.84, 8.75], [1.93, 5.77, 10.75], [0.02, 3.88, 12.71], [1.96, 5.83, 14.61], [0.87, 3.76, 16.86], [1.93, 9.62, 6.87], [0.0, 7.69, 8.75], [1.93, 9.62, 10.75], [0.01, 7.79, 12.81], [1.74, 9.62, 15.02], [3.35, 7.58, 16.99], [1.17, 10.35, 31.53], [3.1, 7.18, 30.86], [1.17, 5.82, 30.75], [1.17, 8.4, 30.24], [3.1, 5.06, 29.18], [3.1, 9.42, 29.16], [1.17, 6.53, 28.53], [1.17, 8.81, 27.77], [3.1, 5.35, 26.84], [3.1, 8.31, 26.39], [1.17, 6.85, 26.18], [1.17, 9.26, 25.36], [3.1, 5.9, 24.54], [3.1, 10.21, 24.33], [1.17, 7.37, 23.84], [1.17, 9.71, 22.99], [3.1, 6.19, 22.18], [3.1, 9.12, 21.65], [1.19, 7.7, 21.52], [1.16, 10.14, 20.61], [3.14, 6.82, 19.92], [1.17, 5.49, 19.51], [1.28, 8.22, 19.24], [1.34, 10.32, 18.15], [3.09, 4.58, 31.53], [1.17, 1.4, 30.86], [3.09, 0.05, 30.75], [3.09, 2.63, 30.24], [1.17, 10.83, 29.18], [1.17, 3.64, 29.16], [3.1, 0.75, 28.53], [3.1, 3.03, 27.77], [1.17, 11.13, 26.84], [1.17, 2.53, 26.39], [3.09, 1.07, 26.18], [3.1, 3.48, 25.36], [1.17, 0.12, 24.54], [1.17, 4.43, 24.33], [3.1, 1.59, 23.84], [3.1, 3.9, 22.97], [1.17, 0.47, 22.11], [1.16, 3.38, 21.59], [3.09, 1.92, 21.42], [3.08, 4.36, 20.58], [1.12, 0.98, 19.69], [3.08, 11.09, 19.66], [2.98, 2.44, 19.09], [3.07, 4.82, 18.24]], "relaxed_positions_A": [[1.93, 1.92, 6.87], [0.0, 11.54, 8.75], [1.93, 1.92, 10.75], [3.85, 11.38, 12.62], [1.93, 1.79, 14.14], [3.84, 0.22, 16.55], [1.93, 5.77, 6.87], [0.0, 3.84, 8.75], [1.93, 5.77, 10.75], [0.0, 3.93, 12.74], [1.93, 5.96, 14.52], [1.88, 3.54, 16.77], [1.93, 9.62, 6.87], [0.0, 7.69, 8.75], [1.93, 9.62, 10.75], [-0.0, 7.82, 12.74], [1.92, 9.64, 14.92], [3.82, 7.69, 16.8], [1.88, 10.31, 31.35], [3.8, 7.13, 30.69], [1.88, 5.78, 30.58], [1.88, 8.36, 30.06], [3.81, 5.02, 29.01], [3.8, 9.38, 28.98], [1.88, 6.49, 28.35], [1.88, 8.77, 27.59], [3.8, 5.31, 26.66], [3.8, 8.26, 26.21], [1.88, 6.81, 26.0], [1.88, 9.22, 25.18], [3.8, 5.85, 24.36], [3.8, 10.17, 24.15], [1.88, 7.33, 23.66], [1.88, 9.66, 22.8], [3.81, 6.11, 21.98], [3.81, 9.08, 21.51], [1.88, 7.63, 21.35], [1.88, 10.02, 20.39], [3.81, 6.69, 19.72], [1.88, 5.41, 19.28], [1.89, 8.07, 19.1], [1.89, 10.06, 17.88], [3.8, 4.53, 31.35], [1.88, 1.36, 30.69], [3.8, 0.01, 30.58], [3.8, 2.59, 30.06], [1.88, 10.79, 29.01], [1.88, 3.6, 28.98], [3.81, 0.71, 28.35], [3.81, 2.99, 27.59], [1.88, 11.09, 26.66], [1.88, 2.49, 26.21], [3.8, 1.03, 26.0], [3.8, 3.44, 25.18], [1.88, 0.08, 24.36], [1.88, 4.39, 24.15], [3.81, 1.55, 23.66], [3.8, 3.84, 22.8], [1.88, 0.38, 21.87], [1.88, 3.3, 21.49], [3.81, 1.84, 21.26], [3.81, 4.24, 20.4], [1.88, 0.77, 19.35], [3.81, 10.81, 19.3], [3.81, 2.29, 18.95], [3.8, 4.65, 18.14]], "largest_force_eV_per_A": 0.071}, "notes_on_the_results": {"warnings": ["The joined cell has rearranged, moving an atom of Pr in PrCd by 1.9 Å, and another search could end elsewhere.", "The crystals have begun to react or mix, and the values include that. These atoms have lost at least half of their shortest bonds to their own crystal, and are bonded to the other: 1 Pr of PrCd (from Cd to Co).", "In the joined cell, through much of the slab of PrCd, some distances between neighbours have changed by about 0.3 Å beyond any strain, so it may no longer have the structure that is named."]}, "run_times": ["structure search with the learned potential PET-MAD and D3 (66 atoms): 185 s on 16 vCPUs (AMD EPYC).", "r²SCAN+rVV10 relaxation of a slab in our DFT code, 6 runs (48 to 66 atoms): 100 to 728 s each on 16 vCPUs (Intel Xeon).", "r²SCAN+rVV10 single point of a slab in our DFT code, 6 runs (48 to 66 atoms): 86 to 393 s each on 16 vCPUs (Intel Xeon).", "r²SCAN+rVV10 relaxation of a slab in our DFT code (18 atoms): 98 s on 16 vCPUs (Intel Xeon).", "r²SCAN+rVV10 single point of a slab in our DFT code (18 atoms): 274 s on 16 vCPUs (Intel Xeon)."]}